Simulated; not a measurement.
{"formula": "Sr2Cu2S3", "space_group": "C2/m", "property": "Seebeck coefficient against doping and temperature", "of": {"carriers": "holes"}, "method": {"name": "Boltzmann equation at a constant relaxation time, on HSE06's bands with spin–orbit coupling, as our own script fitted them to its levels and r²SCAN's", "program": "The DFT code and BoltzTraP2 26.3.1", "known_error": "In our only tests with gaps over 1 eV in r²SCAN, on three oxides and TiCoSb, whose gaps reach 2.2 eV, it fell short of all 14 measured coefficients, typically by a third."}, "notes": ["Each mass is that of one parabolic band with as many holes and the same conductivity or Seebeck coefficient.", "The values without an axis are for grains of all orientations side by side. In so low a symmetry the axes are the conductivity's principal ones, which are found anew at each doping and temperature.", "While one sign of carrier conducts, the coefficient depends on how the relaxation time changes with energy, and not on its length. The second set of values has scattering in proportion to the density of states, which in doped crystals missed measurements by more, nearly always falling short, and sometimes had the wrong sign.", "Doping only moves the Fermi level in the static crystal's bands, which is crude at 10²¹ per cm³. Phonon drag and polarons are left out, and whether the crystal can be so doped or so heated isn't calculated.", "The remaining notes are on the crystal's structure and ground state.", "r²SCAN puts Cu's and Ag's filled d levels too high, so such a compound's gap is typically 0.6 to 1.1 eV too narrow, and can close."], "caution": "Some of these results are doubtful; see the notes after them.", "structure": {"cell": {"a": 13.394, "b": 4.05, "c": 6.019, "beta": 105.86}, "sites": [["Sr", "4i", 0.3439, 0, 0.7997], ["Cu", "4i", 0.0948, 0, 0.7292], ["S", "2a", 0, 0, 0], ["S", "4i", 0.3328, 0, 0.3038]], "relaxed_in": "r²SCAN", "starting_structure": "a calculated one from the Alexandria database"}, "values": {"net_doping_per_cm3": [1e+18, 1e+19, 1e+20, 1e+21], "seebeck_coefficient_microvolt_per_K": {"300 K": [498, 306, 160, 82], "600 K": [663, 466, 282, 131], "900 K": [734, 537, 342, 163]}, "seebeck_coefficient_with_scattering_by_density_of_states_microvolt_per_K": {"300 K": [410, 216, 51, 44], "600 K": [533, 337, 155, 74], "900 K": [621, 424, 235, 107]}, "seebeck_coefficient_by_axis_microvolt_per_K": {"best conducting": {"300 K": [483, 290, 185, 95], "600 K": [696, 499, 312, 148], "900 K": [761, 563, 368, 181]}, "second": {"300 K": [523, 331, 140, 56], "600 K": [625, 428, 244, 93], "900 K": [689, 491, 297, 117]}, "third": {"300 K": [463, 269, 110, 82], "600 K": [608, 412, 233, 112], "900 K": [687, 490, 298, 131]}}, "conductivity_over_relaxation_time_1e18_per_ohm_m_s": {"300 K": [0.035, 0.34, 2.9, 22], "600 K": [0.026, 0.26, 2.4, 21], "900 K": [0.022, 0.22, 2.2, 20]}, "conductivity_over_relaxation_time_by_axis_1e18_per_ohm_m_s": {"best conducting": {"300 K": [0.05, 0.49, 4.2, 42], "600 K": [0.042, 0.42, 4.2, 42], "900 K": [0.042, 0.42, 4.2, 42]}, "second": {"300 K": [0.044, 0.44, 3.9, 21], "600 K": [0.03, 0.3, 2.7, 18], "900 K": [0.021, 0.21, 2.0, 15]}, "third": {"300 K": [0.0092, 0.088, 0.58, 2.7], "600 K": [0.0046, 0.046, 0.39, 2.5], "900 K": [0.0031, 0.031, 0.29, 2.2]}}, "undoped_seebeck_coefficient_microvolt_per_K": {"900 K": -465}, "undoped_seebeck_coefficient_with_scattering_by_density_of_states_microvolt_per_K": {"900 K": -835}, "undoped_seebeck_coefficient_by_axis_microvolt_per_K": {"best conducting": {"900 K": -64}, "second": {"900 K": -1060}, "third": {"900 K": -109}}, "undoped_conductivity_over_relaxation_time_1e18_per_ohm_m_s": {"900 K": 9.5e-05}, "undoped_conductivity_over_relaxation_time_by_axis_1e18_per_ohm_m_s": {"best conducting": {"900 K": 0.00012}, "second": {"900 K": 0.00011}, "third": {"900 K": 5.6e-05}}, "undoped_carriers_of_each_sign_per_cm3": {"900 K": 1300000000000000.0}, "fermi_level_below_the_valence_band_top_eV": {"300 K": [-0.08, -0.02, 0.06, 0.19], "600 K": [-0.24, -0.12, 0.0, 0.17], "900 K": [-0.44, -0.26, -0.07, 0.14]}, "conductivity_mass_in_electron_masses": {"300 K": [0.81, 0.83, 0.97, 1.3], "600 K": [1.1, 1.1, 1.2, 1.3], "900 K": [1.3, 1.3, 1.3, 1.4]}, "seebeck_mass_in_electron_masses": {"300 K": [1.0, 1.1, 1.4, 2.9], "600 K": [1.9, 1.9, 2.0, 2.5], "900 K": [2.2, 2.2, 2.2, 2.3]}, "highest_power_factor_over_relaxation_time_1e10_W_per_m_K2_s": {"300 K": 15, "600 K": 36, "900 K": 52}, "doping_at_that_power_factor_per_cm3": {"300 K": 8e+20, "600 K": 9e+20, "900 K": 1e+21}, "seebeck_coefficient_at_that_power_factor_microvolt_per_K": {"300 K": 94, "600 K": 141, "900 K": 163}, "with_a_coefficient_of_at_least_100_microvolt_per_K": {"highest_power_factor_over_relaxation_time_1e10_W_per_m_K2_s": {"300 K": 15}, "doping_at_that_power_factor_per_cm3": {"300 K": 7e+20}, "seebeck_coefficient_at_that_power_factor_microvolt_per_K": {"300 K": 100}}, "gap_of_these_bands_eV": 1.84}, "ground_state": {"method": "r²SCAN", "program": "dft", "energy_above_hull_meV_per_atom": 64, "magnetic_order": "none"}, "notes_on_the_results": {"notes": ["The bands are r²SCAN's, corrected by a fit to HSE06's own levels at 52 k-points. Near the edges the fit misses a point that is left out of it by about 5 meV, on average.", "The bands have a gap of 1.84 eV, against a gap of 1.02 eV in r²SCAN with spin–orbit coupling.", "Within 0.3 eV of their top, the valence bands have maxima at Γ (one valley), at the zone-boundary point k = (1, 0, −0.5) (one valley, 0.13 eV lower) and at Γ (one valley, 0.14 eV lower). Here k is in the reciprocal axes of the conventional cell. Valleys with a barrier of under 15 meV between them count as one. Where two bands cross, the interpolation can make the crossing look like a valley.", "The sums count the calculated bands' states within 1.2 eV of the band edges, with BoltzTraP2's limit on the Fermi function's argument (fd._FD_XMAX) set to 60. For the second set, our script finds the mean squared velocity at each energy in bins of 0.005 meV, on up to eight randomly shifted k-meshes.", "BoltzTraP2 interpolated the bands from 516 k-points that symmetry leaves distinct, and misses further points near the edges by about 1 meV. As a check, the sums were repeated with those further points in the interpolation, with other random shifts. That changes the given tables of Seebeck coefficients and conductivities by 1% or less, with a coefficient's size taken as at least 86 μV/K and at most 500.", "The undoped values hang on the gap, and the coefficient above all on the assumption that electrons and holes have the same relaxation time. At 900 K they hold only for a perfect crystal, since a real one's defects can outnumber so few carriers. At 300 and 600 K so few carriers cross the gap that they aren't given.", "The highest power factor is sought among the dopings of 10¹⁷ to 10²¹ per cm³ that give the coefficient the carriers' own sign, and leave the Fermi level within 0.5 eV of the gap. At 900 K it is still rising at one of those limits. At 300 K its coefficient is under 100 μV/K in size, so the carriers' own conduction of heat would leave a poor thermoelectric."]}, "run_times": {"this_property": ["r²SCAN+SOC single point with band energies, 8 runs (7 atoms, 72 k-points): from 9 s (bands at 13 k-points) to 33 s (bands at 107 k-points) on 16 vCPUs, summing to 2.4 min.", "Gaussian-process model of a hybrid's correction to the bands, 3 runs: 1 s each on 4 vCPUs (AMD EPYC), summing to 3 s.", "HSE06+SOC single point with band energies, 2 runs (7 atoms, 36 k-points, light settings): 99 s (bands at 22 k-points) and 2.1 min (bands at 17 k-points) on 16 vCPUs (Intel Xeon).", "BoltzTraP2, band interpolation and Boltzmann transport, 2 runs (7 atoms, 6 bands): 16 s (556 irreducible k-points) and 19 s (516 irreducible k-points) on 4 vCPUs (AMD EPYC).", "BoltzTraP2, band interpolation and search for valleys (7 atoms, 6 bands, 516 irreducible k-points): 5 s on 4 vCPUs (AMD EPYC).", "Together these used 1.7 vCPU-hours."]}}